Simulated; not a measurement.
{"formula": "MnZnSb", "space_group": "P2_1/m", "property": "altermagnetism and spin splitting", "method": {"name": "r²SCAN", "program": "dft", "known_error": "Its classing of a given order agreed with a second analysis for all 137 antiferromagnets in our tests, so it is as sure as the calculated order and structure."}, "notes": ["The values leave out spin–orbit coupling.", "The remaining notes are on the crystal's structure and ground state.", "r²SCAN can give a metal moments that are too large, or that the real one lacks, and can choose the wrong order.", "r²SCAN's large moments on Mn made several metals' volumes over 5% too large in our tests."], "caution": "The crystal's structure or ground state is in some doubt; see the notes after the results.", "values": {"is_altermagnet": false, "largest_spin_moment_within_a_sphere_μB": 3.66}, "structure": {"cell": {"a": 4.337, "b": 4.227, "c": 6.192, "beta": 91.81}, "sites": [["Mn", "2e", 0.2269, 0.25, 0.4994], ["Zn", "2e", 0.7369, 0.25, 0.2258], ["Sb", "2e", 0.7242, 0.25, 0.7881]], "relaxed_in": "r²SCAN", "starting_structure": "a calculated one from the Open Quantum Materials Database"}, "ground_state": {"method": "r²SCAN", "program": "dft", "energy_above_hull_meV_per_atom": 38, "magnetic_order": "antiferromagnetic"}, "notes_on_the_results": {"notes": ["In the calculated order, spins are parallel out to 2.89 Å, and opposed in all of the Mn–Mn pairs at 3.17 Å and in none at 4.23 Å. The real crystal's pattern can be another.", "It isn't an altermagnet, since a translation takes one spin's atoms to the other's, which makes the two spins' bands the same at every k-point. None of the orders that were searched is one.", "The remaining notes are on the crystal's structure and ground state.", "The crystal's relaxation began in space group P4/nmm with 6 atoms in the primitive cell, and didn't keep that symmetry.", "Against the structure on which the magnetic orders were first compared, the lowest one's relaxation strains the crystal by up to 3.0% and shifts atoms by up to 0.11 Å."]}}